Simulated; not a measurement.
{"formula": "Rb2TlAlSb2", "space_group": "Ibam", "property": "Bader charges", "method": {"name": "r²SCAN+rVV10, with Bader's analysis of the density", "program": "our DFT code", "known_error": "In our tests on over 100 crystals, our DFT code's and VASP's mean charges of an element differed by 0.01 e in the median, and by about 0.3 e at most, in perchlorates, where our DFT code's match a calculation with all the electrons."}, "notes": ["A Bader charge is not an oxidation state: in a salt it's usually smaller, and in an alloy it also counts how the atoms share the space.", "Our own script averages the atoms' charges, and gives any maximum of the density on a bond between two like atoms of a non-metal or metalloid to those atoms.", "The values leave out spin–orbit coupling."], "caution": "The crystal's structure or ground state is in some doubt; see the notes after the results.", "values": {"mean_charges_e": {"Rb": 0.74, "Tl": 0.11, "Al": 1.54, "Sb": -1.57}, "mean_basin_volumes_Å3": {"Rb": 31.9, "Tl": 31.9, "Al": 11.9, "Sb": 53.6}}, "structure": {"cell": {"a": 7.584, "b": 16.089, "c": 7.044}, "sites": [["Rb", "8j", 0.2184, 0.168, 0], ["Tl", "4a", 0, 0, 0.25], ["Al", "4b", 0.5, 0, 0.25], ["Sb", "8j", 0.1842, 0.4011, 0]], "relaxed_in": "r²SCAN+rVV10", "starting_structure": "a calculated one from the Alexandria database"}, "ground_state": {"method": "r²SCAN+rVV10", "program": "our DFT code", "energy_above_hull_meV_per_atom": 30, "magnetic_order": "none"}, "notes_on_the_results": {"notes": ["The remaining notes are on the crystal's structure and ground state.", "In r²SCAN+rVV10, a gap as narrow as this crystal's is often half the real one, or less."]}, "run_times": {"this_property": ["Our DFT code, r²SCAN+rVV10 single point with Bader charges (12 atoms, 96 k-points): 63 s on 4 vCPUs (Intel Xeon)."]}}